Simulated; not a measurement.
{"formula": "Na2NpF6", "space_group": "P321", "property": "Bader charges", "method": {"name": "r²SCAN+U (U = 1 eV on Np), with Bader's analysis of the density", "program": "our DFT code", "known_error": "In our tests on over 100 crystals, our DFT code's and VASP's mean charges of an element differed by 0.01 e in the median, and by about 0.3 e at most, in perchlorates, where our DFT code's match a calculation with all the electrons."}, "notes": ["A Bader charge is not an oxidation state: in a salt it's usually smaller, and in an alloy it also counts how the atoms share the space.", "Our own script averages the atoms' charges, and gives any maximum of the density on a bond between two like atoms of a non-metal or metalloid to those atoms.", "The values leave out spin–orbit coupling.", "The remaining notes are on the crystal's structure and ground state.", "The ground state's moments on neptunium are the spins alone, without the orbital moments that spin–orbit coupling brings. The real moments on neptunium, and their order, may be quite different, or they may vanish.", "r²SCAN+U can choose the wrong magnetic order, or give one to a crystal that really has none."], "caution": "The crystal's structure or ground state is in some doubt; see the notes after the results.", "values": {"mean_charges_e": {"Na": 0.91, "Np": 2.86, "F": -0.78}, "mean_basin_volumes_Å3": {"Na": 8.2, "Np": 14.8, "F": 13.5}}, "structure": {"cell": {"a": 5.926, "c": 3.7}, "sites": [["Na", "2d", "1/3", "2/3", 0.4445], ["Np", "1a", 0, 0, 0], ["F", "3e", 0.6241, 0, 0], ["F", "3f", 0.2498, 0, 0.5]], "relaxed_in": "r²SCAN+U (U = 1 eV on Np)", "starting_structure": "a calculated one from the Alexandria database"}, "ground_state": {"method": "r²SCAN+U", "program": "our DFT code", "energy_above_hull_meV_per_atom": 0, "magnetic_order": "antiferromagnetic"}, "notes_on_the_results": {"notes": ["The remaining notes are on the crystal's structure and ground state.", "An order of the f orbitals strains the crystal by up to 0.8% and shifts atoms by up to 0.03 Å, which is averaged out in the structure that is given."]}, "run_times": {"this_property": ["Our DFT code, r²SCAN+U single point with Bader charges (18 atoms, 180 k-points, spin-polarised): 64 s on 16 vCPUs (Intel Xeon)."]}}